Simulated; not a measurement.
{"formula": "SrNi2TeO6", "space_group": "R3", "property": "electric field gradients and quadrupole couplings", "method": {"name": "r²SCAN+U (U = 2.4 eV on Ni)", "program": "our DFT code", "known_error": "In our tests on 74 crystals, none a known magnet or with a U, 83 quadrupole couplings lay typically 10% from the measured ones, but small ones can be far off, and in four salts with nearly degenerate d orbitals Fe's Mössbauer splittings were mostly 1.6 to 3 times too large."}, "notes": ["The gradients are for atoms at rest. Vzz is the tensor's principal value of largest size. A coupling is the size of eQVzz/h, for the isotope's tabulated quadrupole moment Q (Stone, IAEA, INDC(NDS)-0833, 2021). A site's number counts its element's sites in the structure's order.", "Spin–orbit coupling is left out, which can move the gradients at and beside Te. In our tests it moved some heavy elements' by next to nothing, and Bi's in Bi₂Se₃ by over half.", "The gradients are those of the magnetic state, whose order, uneven filling of the orbitals or slight distortion can give a site a gradient or an asymmetry that the structure's symmetry forbids. Where it makes a site's atoms differ, the largest is given. An NQR line leaves out the hyperfine field of that order, which would split it.", "The remaining notes are on the crystal's structure and ground state.", "In our tests on oxides of divalent Mn or Ni, the gap in r²SCAN with a U was mostly too narrow, by up to 1.8 eV.", "r²SCAN+U can choose the wrong magnetic order, or give one to a crystal that really has none."], "caution": "Some of these results are doubtful; see the notes after them.", "structure": {"cell": {"a": 5.451, "c": 13.595}, "sites": [["Sr", "3a", 0, 0, 0], ["Ni", "3a", 0, 0, 0.2462], ["Ni", "3a", 0, 0, 0.5446], ["Te", "3a", 0, 0, 0.749], ["O", "9b", 0.0182, 0.6286, 0.4918], ["O", "9b", 0.1165, 0.3644, 0.3212]], "relaxed_in": "r²SCAN+U (U = 2.4 eV on Ni)", "starting_structure": "a calculated one from the Open Quantum Materials Database"}, "values": {"sites": {"Sr": {"Vzz_1e21_V_per_m2": 9.51, "asymmetry": 0.0, "isotope": "87Sr", "quadrupole_coupling_size_MHz": 70.2, "highest_NQR_line_MHz": 11.7}, "Ni1": {"Vzz_1e21_V_per_m2": 0.35, "asymmetry": 0.21, "isotope": "61Ni", "quadrupole_coupling_size_MHz": 1.39, "highest_NQR_line_MHz": 0.7}, "Ni2": {"Vzz_1e21_V_per_m2": 0.5, "asymmetry": 0.08, "isotope": "61Ni", "quadrupole_coupling_size_MHz": 1.95, "highest_NQR_line_MHz": 0.976}, "Te": {"Vzz_1e21_V_per_m2": -0.38, "asymmetry": 0.1}, "O1": {"Vzz_1e21_V_per_m2": 11.7, "asymmetry": 0.48, "Vzz_axis": "towards a neighbouring Te", "isotope": "17O", "quadrupole_coupling_size_MHz": 7.24, "highest_NQR_line_MHz": 2.09}, "O2": {"Vzz_1e21_V_per_m2": 11.6, "asymmetry": 0.43, "Vzz_axis": "towards a neighbouring Te", "isotope": "17O", "quadrupole_coupling_size_MHz": 7.16, "highest_NQR_line_MHz": 2.08}}}, "ground_state": {"method": "r²SCAN+U", "program": "our DFT code", "energy_above_hull_meV_per_atom": 107, "magnetic_order": "antiferromagnetic"}, "repeats": [{"of": "a calculation of field gradients", "report": ["Electric field gradients at O, by VASP in r²SCAN+U, for the crystal at rest. Vzz is the tensor's principal value of largest size, in 10²¹ V/m², and η its asymmetry. C_Q is the size of eQVzz/h, for ¹⁷O, which has spin 5/2 and Q = −25.6 mb. Every atom is held where it was in our DFT code's calculation of the field gradients.", "O1: Vzz = +12.0 towards a neighbouring Te and η = 0.48, so ¹⁷O has C_Q = 7.43 MHz and its highest NQR line at 2.14 MHz.", "O2: Vzz = +11.8 towards a neighbouring Te and η = 0.41, so ¹⁷O has C_Q = 7.33 MHz and its highest NQR line at 2.13 MHz.", "Of these sites O1 counts, since its gradient is the largest.", "Vzz at other sites: Sr +10.2, Ni1 +0.31, Ni2 +0.51, Te −0.71.", "Spin–orbit coupling is left out, which can move the gradients at and beside Te.", "In our tests in r²SCAN, gradients of over 10²¹ V/m² differed between the two codes by 2.5% in the median, and by 14% or more at one site in ten.", "The number of sites follows from the structure, which the repeat holds, so it isn't checked."], "run_times": {"this_calculation": ["Our DFT code, r²SCAN+U single point, 2 runs (20 atoms, spin-polarised): 10 s (36 k-points) and 70 s (168 k-points) on 16 vCPUs (AMD EPYC)."]}}], "notes_on_the_results": {"notes": ["By Löwdin's projections, O1's p orbital along the axis of Vzz holds 1.50 electrons, and the two across it 1.80 each on average; O2's p orbital along the axis of Vzz holds 1.53 electrons, and the two across it 1.80 each on average. These counts move charge from anions to cations, so they compare only between sites with like neighbours, and to about 0.03 electron. In our tests such counts followed large changes of a gradient, but not always those of about 10%.", "The gradient at Ni1 and Ni2 is less sure than the known error says. In our repeats of gradients over 0.3 × 10²¹ V/m² that passed our other checks, our DFT code's and VASP's sizes differed by over a quarter at 17 of 48 sites of Ni and 12 of 44 of Ir, against 4% of all others.", "The remaining notes are on the crystal's structure and ground state.", "The crystal lies 107 meV per atom above another structure of this formula, one from our own calculations in space group C2/m."]}, "run_times": {"this_property": ["Our DFT code, r²SCAN+U single point with electric field gradients (20 atoms, 200 k-points, spin-polarised): 95 s on 16 vCPUs (AMD EPYC).", "Our DFT code, r²SCAN+U single point (20 atoms, 200 k-points, spin-polarised): 1.9 min on 16 vCPUs (AMD EPYC).", "Together these used 57 vCPU-minutes."]}}